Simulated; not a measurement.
{"material": "amorphous Hf₆₂Al₂₄La₁₄ oxide", "family": "amorphous high-κ oxides", "design": {"base": "Hf", "second": "La", "second_percent": 14, "third": "Al", "third_percent": 24, "fourth": null, "fourth_percent": 0, "nitrogen": 0}, "nominal_atomic_percent": {"Al": 8.54, "Hf": 22.06, "La": 4.98, "O": 64.41}, "method": "One cell of this glass, which learned potentials quenched from the melt and DFT then relaxed. One cell's values scatter about the glass's. Springs kept the hot anions from pairing. So fast a quench leaves more disorder than a real glass has, and the composition may really crystallise or unmix. VASP then calculated the cells in r²SCAN+rVV10 at one k-point, without spin. A cell counts as relaxed if no force is over 0.15 eV/Å. A learned potential proposes how the ions follow a strain or a field, and directions in which it slides are pinned. That can leave one cell's modulus a fifth too high. The moduli are Voigt's averages, an upper bound. Neighbours are counted within 1.32 times the cation's usual distance to its three nearest anions, and their means are over the cations. The mean bond length averages each kind of bond's median. The formation energy is from the elements' crystals and molecules, whose runs had their own cutoff and k-meshes, with no correction. The electrons' responses are plain r²SCAN's. The spectrum is of independent electrons on a finer mesh, with the empty bands raised by HSE06's shift. Tauc's line is fitted where α is 30,000 to 200,000 per cm, and no gap is given where it ends well below the cells' lowest transitions. The index is at 633 nm, from ε∞ in a finite field, with that spectrum's dispersion.", "check_against_measurements": {"summary": "Against measurements on dense films and bulk glasses of oxides and oxynitrides, this method's mean error, and its root-mean-square error in a change, were: density 1% low and 5% (45 cases); Young's modulus 18% low and 21% (29 cases); index 1% high and 3% (34 cases); dielectric constant κ 3% low and 37% (76 cases); Tauc gap 13% low and 23% (31 cases, and 1 with no value). Over amorphous materials of all sorts, they were 1% high and 2% for 50 bond lengths, and 1% high and 13% for 53 coordination numbers. No formation energy or thermal conductivity was compared.", "properties": {"density": {"bar": "met", "least_change_taken_as_resolved": "12%"}, "Young's modulus": {"bar": "missed, with an error in a change of 21% (23% among films), against a bar of 11% and 64% for predicting no change", "least_change_taken_as_resolved": "26%"}, "refractive index": {"bar": "missed, with an error in a change of 4.1% among films, against a bar of 3.5% and 19% for predicting no change", "least_change_taken_as_resolved": "7%"}, "dielectric constant κ": {"bar": "missed, with an error in a change of 37% (45% among films), against a bar of 15% and 90% for predicting no change", "least_change_taken_as_resolved": "57%"}, "Tauc gap": {"bar": "missed, with an error in a change of 23%, against a bar of 9% and 39% for predicting no change", "least_change_taken_as_resolved": "26%"}, "mean bond length": {"bar": "missed, with an error in a change of 2.7% among films, against a bar of 2% and 22% for predicting no change", "least_change_taken_as_resolved": "4%"}, "mean coordination number": {"bar": "missed, with an error in a change of 13% (15% among films), against a bar of 10% and 69% for predicting no change", "least_change_taken_as_resolved": "17%"}}}, "atoms_in_the_cell": {"Al": 9, "Hf": 22, "La": 5, "O": 65}, "density_g_per_cm3": 7.898, "youngs_modulus_gpa": 137.436, "mean_coordination": 6.306, "mean_bond_length_angstrom": 2.136, "formation_energy_ev_per_atom": -3.635, "static_dielectric_constant": 19.762, "refractive_index": 2.019, "tauc_gap_ev": 5.633, "bulk_modulus_gpa": 98.767, "shear_modulus_gpa": 54.19, "electronic_dielectric_constant": 3.968, "hse06_gap_between_levels_at_gamma_ev": 5.642, "failures": [], "structure_from_the_learned_potential": {"cubic_cell_side_angstrom": 10.828, "positions_angstrom": {"Al": [[6.714, 9.09, 4.913], [1.565, 0.787, 5.226], [8.45, 2.945, 0.696], [1.152, 9.795, 2.876], [10.737, 2.944, 5.947], [0.104, 0.613, 8.014], [2.946, 3.211, 7.124], [8.972, 3.539, 3.936], [1.017, 7.456, 1.036]], "Hf": [[6.154, 6.848, 7.66], [4.338, 7.17, 10.254], [3.752, 7.048, 4.57], [0.504, 5.932, 3.63], [3.463, 10.188, 0.816], [8.046, 9.365, 8.112], [0.548, 8.78, 6.17], [4.951, 2.104, 1.564], [6.109, 4.094, 5.597], [2.717, 5.147, 1.411], [2.907, 1.876, 9.867], [2.49, 6.39, 7.253], [9.203, 8.318, 3.574], [8.858, 6.738, 10.445], [5.905, 1.635, 8.706], [7.912, 0.856, 5.975], [1.207, 8.901, 9.373], [9.701, 10.505, 0.454], [0.345, 3.859, 9.32], [6.1, 4.388, 10.447], [3.097, 3.237, 4.148], [4.394, 10.811, 4.053]], "La": [[9.543, 5.996, 7.058], [3.996, 9.706, 7.483], [6.747, 9.547, 0.951], [0.638, 2.447, 1.78], [6.855, 5.88, 2.537]], "O": [[0.255, 1.187, 6.323], [5.296, 5.667, 9.093], [6.266, 0.024, 4.94], [8.515, 9.785, 4.973], [9.688, 8.677, 7.318], [7.342, 4.079, 4.072], [2.894, 9.932, 2.82], [3.865, 3.681, 2.234], [9.135, 2.205, 5.093], [2.752, 6.636, 2.873], [10.322, 4.395, 4.766], [0.756, 10.094, 4.586], [10.582, 7.923, 10.628], [1.627, 4.222, 3.106], [0.627, 5.791, 1.556], [8.016, 7.087, 8.665], [5.245, 0.622, 10.361], [2.095, 5.832, 5.315], [5.139, 0.1, 2.089], [2.312, 4.549, 8.103], [8.402, 1.088, 0.654], [2.522, 8.251, 5.955], [10.333, 3.762, 7.436], [3.015, 7.927, 8.748], [3.948, 2.011, 8.053], [6.646, 2.379, 6.575], [9.255, 6.344, 3.064], [4.555, 3.065, 10.425], [10.483, 7.323, 5.069], [6.531, 10.819, 7.735], [1.885, 3.609, 10.801], [8.343, 9.434, 10.051], [5.567, 8.345, 8.954], [8.038, 4.888, 0.254], [4.802, 5.661, 0.814], [1.302, 10.041, 7.603], [4.14, 3.718, 5.921], [4.634, 8.575, 0.768], [1.774, 2.957, 5.824], [3.221, 0.318, 5.679], [2.841, 10.573, 9.649], [1.939, 1.624, 3.705], [7.18, 8.039, 3.547], [4.861, 8.808, 4.588], [7.251, 7.298, 0.682], [0.32, 0.121, 1.824], [9.047, 0.388, 7.641], [2.436, 6.618, 0.018], [10.136, 5.549, 9.346], [6.639, 3.123, 1.295], [2.979, 1.361, 0.999], [8.936, 9.343, 1.909], [6.852, 8.399, 6.553], [7.099, 3.005, 9.378], [0.014, 10.583, 9.626], [10.028, 2.927, 10.599], [1.216, 1.976, 8.711], [7.151, 5.339, 6.7], [4.429, 6.71, 6.643], [9.298, 3.186, 2.293], [4.72, 2.008, 3.745], [0.465, 8.146, 2.683], [5.161, 5.636, 4.295], [0.796, 7.284, 7.776], [1.831, 9.017, 0.548]]}}, "structure_relaxed_by_dft": {"cubic_cell_side_angstrom": 10.747, "positions_angstrom": {"Al": [[6.562, 9.076, 4.84], [1.6, 0.903, 5.218], [8.415, 2.856, 0.63], [1.155, 9.713, 2.881], [10.574, 2.92, 5.897], [0.123, 0.605, 7.957], [2.78, 3.084, 7.183], [8.872, 3.496, 3.848], [1.05, 7.439, 1.047]], "Hf": [[6.113, 6.657, 7.484], [4.438, 7.147, 10.168], [3.656, 7.053, 4.454], [0.451, 5.902, 3.538], [3.473, 10.143, 0.89], [7.895, 9.177, 8.084], [0.48, 8.743, 6.112], [4.942, 2.192, 1.568], [5.971, 3.78, 5.461], [2.678, 5.114, 1.303], [2.952, 1.81, 9.79], [2.483, 6.322, 7.167], [9.072, 8.239, 3.534], [8.797, 6.771, 10.368], [5.919, 1.621, 8.702], [7.895, 0.789, 5.98], [1.329, 8.85, 9.32], [9.669, 10.411, 0.429], [0.341, 3.857, 9.247], [6.155, 4.397, 10.341], [3.125, 3.592, 4.237], [4.271, 0.254, 4.109]], "La": [[9.451, 5.927, 6.979], [4.152, 9.503, 7.266], [6.699, 9.535, 0.96], [0.75, 2.399, 1.804], [6.724, 5.82, 2.502]], "O": [[0.178, 1.171, 6.26], [5.239, 5.578, 8.962], [6.149, 0.09, 5.011], [8.398, 9.73, 4.906], [9.507, 8.505, 7.184], [7.264, 4.069, 3.972], [2.897, 9.886, 2.874], [3.786, 3.665, 2.22], [8.995, 2.196, 5.054], [2.633, 6.652, 2.768], [10.208, 4.354, 4.714], [0.771, 10.102, 4.57], [10.57, 7.92, 10.529], [1.568, 4.218, 3.044], [0.579, 5.769, 1.461], [7.929, 6.928, 8.553], [5.218, 0.591, 10.376], [2.157, 5.634, 5.187], [5.117, 0.248, 2.202], [2.167, 4.534, 8.059], [8.249, 0.982, 0.601], [2.387, 8.085, 5.786], [10.19, 3.698, 7.406], [3.092, 7.841, 8.631], [3.999, 1.99, 8.033], [6.62, 2.302, 6.662], [9.11, 6.288, 2.983], [4.619, 3.023, 10.338], [10.373, 7.239, 5.006], [6.474, 10.684, 7.763], [1.911, 3.592, 10.7], [8.361, 9.184, 10.005], [5.667, 8.254, 8.867], [8.053, 4.885, 0.269], [4.76, 5.576, 0.775], [1.259, 9.939, 7.551], [4.048, 3.793, 6.136], [4.613, 8.522, 0.825], [1.71, 2.9, 5.746], [3.174, 0.337, 5.815], [2.874, 10.451, 9.601], [2.334, 1.629, 3.727], [7.017, 8.019, 3.468], [4.726, 8.86, 4.598], [7.011, 7.188, 0.529], [0.27, 0.129, 1.885], [8.987, 0.294, 7.651], [2.464, 6.669, 10.738], [10.072, 5.539, 9.302], [6.636, 3.168, 1.312], [2.969, 1.379, 1.01], [8.869, 9.191, 1.838], [6.713, 8.32, 6.454], [7.191, 2.933, 9.418], [0.124, 10.587, 9.598], [10.028, 2.764, 10.502], [1.366, 2.017, 8.481], [7.033, 5.198, 6.492], [4.38, 6.772, 6.502], [9.275, 3.058, 2.242], [4.889, 2.332, 4.023], [0.418, 8.085, 2.695], [4.825, 5.377, 4.177], [0.815, 7.251, 7.699], [1.813, 9.031, 0.651]]}}, "run_times": ["melt and quench on the learned potential PET-MAD-S 1.6 (with VASP's single points, to correct its pressure), 6 runs (96 to 104 atoms): 3,396 to 7,679 s each on 4 vCPUs (AMD EPYC, Intel Xeon).", "r²SCAN+rVV10 relaxation in VASP, 6 runs (96 to 104 atoms): 369 to 1,918 s each on 16 vCPUs (AMD EPYC, Intel Xeon).", "r²SCAN response to a field in VASP, 4 runs (96 to 104 atoms): 1,145 to 2,404 s each on 16 vCPUs (AMD EPYC, Intel Xeon).", "r²SCAN+rVV10 force constants in VASP, 4 runs (96 to 104 atoms): 622 to 1,800 s each on 16 vCPUs (AMD EPYC, Intel Xeon).", "r²SCAN+rVV10 elastic constants in VASP, 6 runs (96 to 104 atoms): 1,087 to 6,030 s each on 16 vCPUs (AMD EPYC).", "HSE06 levels in VASP, 4 runs (96 to 104 atoms): 297 to 467 s each on 16 vCPUs (AMD EPYC).", "r²SCAN optical spectrum in VASP, 4 runs (96 to 104 atoms): 729 to 2,515 s each on 16 vCPUs (AMD EPYC, Intel Xeon)."]}